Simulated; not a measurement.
{"material": "amorphous Zn₀.₈Hf₀.₂O₁.₂ on GaN", "family": "amorphous insulators on GaN and silicon carbide", "design": {"channel": "GaN", "host": "Zn", "guest": "Hf", "share": 0.2, "nitrogen": 0}, "what": "one periodic stack of amorphous Zn₀.₈Hf₀.₂O₁.₂ and GaN(0001), with two interfaces", "formula": "Ga120Hf12Zn48H18N120O81", "method": "Quenched from the melt with the learned potential PET-MAD, and partly relaxed in r²SCAN with the channel's inner planes held. The barriers use this stack's line-up, HSE06 edges for the channel, and dielectric-dependent PBE0 edges for the vibrating glass. The channel is two mirrored halves, whose backs are capped with hydrogen and face each other across a gap.", "check_against_measurements": {"summary": "Barriers for holes were compared with 18 photoemission values from three groups, mostly of simple oxides on GaN. A change of insulator within one group's values was 0.63 eV off, against 1.03 eV for predicting no change, but among the metal oxides alone it was hardly better than predicting no change. Barriers for electrons failed the same check (1.6 eV off, no better than no change), and oxynitrides, the interface's own dipole and the other properties are unchecked.", "properties": {"barrier for holes": {"bar": "missed, with an error in a change of 0.63 eV, where 0.5 was allowed and predicting no change gives 1.03", "least_change_taken_as_resolved": "0.65 eV"}}, "failed": {"barrier for electrons": "an error in a change of 1.63 eV, against a bar of 0.50 and 1.60 for predicting no change"}}, "known_limit": "Against 12 measured cases on GaN and SiC, ten of this method's conduction edges were within about 0.8 eV, as often high as low. MgO's was about 3 eV too low, and that of an oxide of Al and Ti 1.5 eV too high. So a change in the barrier for electrons between insulators was no better than predicting none.", "caveats": ["By our own rule, a cell is partly crystallised if its cations' strongest Bragg peak is over half a perfect crystal's. Glassy ones have 0.15 to 0.4 of it, and some lie between.", "The hybrid's gaps of these glasses can miss those of real films by about 2 eV either way. Silica's is 9.9 eV against a measured 8.9 (Afanas'ev and Stesmans, 2000), and MgO's barriers on GaN are 2.3 eV for holes and 0.1 for electrons, against a measured 1.2 and 2.8 (Supardan and colleagues, 2019)."], "against_photoemission": "This very pair wasn't compared. In the check's ZnO on GaN, the barrier for holes is 0.71 eV below one group's measured value. This design may miss by another amount.", "quench_ps": 13.8, "partly_crystallised": false, "strongest_bragg_peak_of_the_cations": 0.389, "barriers_ev": {"electrons": 0.185, "holes": 0.667}, "r2scan_gap_at_one_k_point_ev": 1.752, "largest_force_left_ev_angstrom": 0.04, "structure_from_learned_potential": {"lattice_angstrom": [[9.567, 5.524, 0.0], [-9.567, 5.524, 0.0], [0.0, 0.0, 48.158]], "sites_fractional": [["Ga", 0.9988, 0.4987, 0.5845], ["Ga", 0.1675, 0.8372, 0.5837], ["Ga", 0.0002, 0.0054, 0.582], ["Ga", 0.1751, 0.3417, 0.5827], ["Ga", 0.3349, 0.6717, 0.5822], ["Ga", 0.3336, 0.1665, 0.5829], ["Ga", 0.5055, 0.5118, 0.583], ["Ga", 0.6728, 0.8411, 0.5806], ["Ga", 0.506, 0.0058, 0.5819], ["Ga", 0.663, 0.3386, 0.5823], ["Ga", 0.8382, 0.6707, 0.583], ["Ga", 0.8353, 0.1702, 0.5832], ["N", 0.1644, 0.668, 0.5707], ["N", 0.3352, 0.0013, 0.5695], ["N", 0.1706, 0.1724, 0.5697], ["N", 0.3388, 0.5073, 0.5688], ["N", 0.5025, 0.837, 0.5687], ["N", 0.4962, 0.3386, 0.5698], ["N", 0.6724, 0.6722, 0.5691], ["N", 0.8367, 0.0078, 0.5682], ["N", 0.6707, 0.1741, 0.5694], ["N", 0.8352, 0.502, 0.5697], ["N", 0.0033, 0.8387, 0.5694], ["N", 0.0043, 0.3366, 0.5702], ["Ga", 0.1658, 0.6666, 0.5294], ["Ga", 0.3333, 0.9999, 0.5289], ["Ga", 0.1675, 0.1677, 0.529], ["Ga", 0.3343, 0.5008, 0.5286], ["Ga", 0.5001, 0.8336, 0.5285], ["Ga", 0.4992, 0.334, 0.529], ["Ga", 0.6675, 0.6669, 0.5287], ["Ga", 0.834, 0.0015, 0.5282], ["Ga", 0.6676, 0.1678, 0.5289], ["Ga", 0.834, 0.5003, 0.5291], ["Ga", 0.0005, 0.8339, 0.5289], ["Ga", 0.0005, 0.3339, 0.5293], ["N", 0.0, 0.5, 0.5154], ["N", 0.1667, 0.8333, 0.5154], ["N", 0.0, 0.0, 0.5154], ["N", 0.1667, 0.3333, 0.5154], ["N", 0.3333, 0.6667, 0.5154], ["N", 0.3333, 0.1667, 0.5154], ["N", 0.5, 0.5, 0.5154], ["N", 0.6667, 0.8333, 0.5154], ["N", 0.5, 0.0, 0.5154], ["N", 0.6667, 0.3333, 0.5154], ["N", 0.8333, 0.6667, 0.5154], ["N", 0.8333, 0.1667, 0.5154], ["Ga", 0.0, 0.5, 0.4748], ["Ga", 0.1667, 0.8333, 0.4748], ["Ga", 0.0, 0.0, 0.4748], ["Ga", 0.1667, 0.3333, 0.4748], ["Ga", 0.3333, 0.6667, 0.4748], ["Ga", 0.3333, 0.1667, 0.4748], ["Ga", 0.5, 0.5, 0.4748], ["Ga", 0.6667, 0.8333, 0.4748], ["Ga", 0.5, 0.0, 0.4748], ["Ga", 0.6667, 0.3333, 0.4748], ["Ga", 0.8333, 0.6667, 0.4748], ["Ga", 0.8333, 0.1667, 0.4748], ["N", 0.1667, 0.6667, 0.4615], ["N", 0.3333, 1.0, 0.4615], ["N", 0.1667, 0.1667, 0.4615], ["N", 0.3333, 0.5, 0.4615], ["N", 0.5, 0.8333, 0.4615], ["N", 0.5, 0.3333, 0.4615], ["N", 0.6667, 0.6667, 0.4615], ["N", 0.8333, 1.0, 0.4615], ["N", 0.6667, 0.1667, 0.4615], ["N", 0.8333, 0.5, 0.4615], ["N", 0.0, 0.8333, 0.4615], ["N", 1.0, 0.3333, 0.4615], ["Ga", 0.1667, 0.6667, 0.4208], ["Ga", 0.3333, 1.0, 0.4208], ["Ga", 0.1667, 0.1667, 0.4208], ["Ga", 0.3333, 0.5, 0.4208], ["Ga", 0.5, 0.8333, 0.4208], ["Ga", 0.5, 0.3333, 0.4208], ["Ga", 0.6667, 0.6667, 0.4208], ["Ga", 0.8333, 1.0, 0.4208], ["Ga", 0.6667, 0.1667, 0.4208], ["Ga", 0.8333, 0.5, 0.4208], ["Ga", 0.0, 0.8333, 0.4208], ["Ga", 1.0, 0.3333, 0.4208], ["N", 0.0, 0.5, 0.4075], ["N", 0.1667, 0.8333, 0.4075], ["N", 0.0, 0.0, 0.4075], ["N", 0.1667, 0.3333, 0.4075], ["N", 0.3333, 0.6667, 0.4075], ["N", 0.3333, 0.1667, 0.4075], ["N", 0.5, 0.5, 0.4075], ["N", 0.6667, 0.8333, 0.4075], ["N", 0.5, 0.0, 0.4075], ["N", 0.6667, 0.3333, 0.4075], ["N", 0.8333, 0.6667, 0.4075], ["N", 0.8333, 0.1667, 0.4075], ["Ga", 0.0, 0.5, 0.3669], ["Ga", 0.1667, 0.8333, 0.3669], ["Ga", 0.0, 0.0, 0.3669], ["Ga", 0.1667, 0.3333, 0.3669], ["Ga", 0.3333, 0.6667, 0.3669], ["Ga", 0.3333, 0.1667, 0.3669], ["Ga", 0.5, 0.5, 0.3669], ["Ga", 0.6667, 0.8333, 0.3669], ["Ga", 0.5, 0.0, 0.3669], ["Ga", 0.6667, 0.3333, 0.3669], ["Ga", 0.8333, 0.6667, 0.3669], ["Ga", 0.8333, 0.1667, 0.3669], ["N", 0.1667, 0.6667, 0.3536], ["N", 0.3333, 1.0, 0.3536], ["N", 0.1667, 0.1667, 0.3536], ["N", 0.3333, 0.5, 0.3536], ["N", 0.5, 0.8333, 0.3536], ["N", 0.5, 0.3333, 0.3536], ["N", 0.6667, 0.6667, 0.3536], ["N", 0.8333, 1.0, 0.3536], ["N", 0.6667, 0.1667, 0.3536], ["N", 0.8333, 0.5, 0.3536], ["N", 0.0, 0.8333, 0.3536], ["N", 1.0, 0.3333, 0.3536], ["H", 0.3333, 1.0, 0.3324], ["H", 0.1667, 0.1667, 0.3324], ["H", 0.3333, 0.5, 0.3324], ["H", 0.5, 0.8333, 0.3324], ["H", 0.6667, 0.6667, 0.3324], ["H", 0.6667, 0.1667, 0.3324], ["H", 0.8333, 0.5, 0.3324], ["H", 0.0, 0.8333, 0.3324], ["H", 1.0, 0.3333, 0.3324], ["Ga", 0.9968, 0.4945, 0.0025], ["Ga", 0.1626, 0.833, 0.0005], ["Ga", 0.0012, 0.9989, 0.0022], ["Ga", 0.1662, 0.3297, 0.0019], ["Ga", 0.3327, 0.6609, 0.0016], ["Ga", 0.3352, 0.1638, 0.0011], ["Ga", 0.4967, 0.4948, 0.9997], ["Ga", 0.662, 0.8301, 0.9978], ["Ga", 0.4961, 0.9941, 0.9987], ["Ga", 0.6685, 0.3309, 0.0009], ["Ga", 0.8322, 0.6643, 0.9996], ["Ga", 0.8337, 0.1607, 0.0008], ["N", 0.1657, 0.6656, 0.0131], ["N", 0.3327, 0.9954, 0.0133], ["N", 0.1689, 0.1643, 0.0144], ["N", 0.3326, 0.4963, 0.0144], ["N", 0.4984, 0.8309, 0.0129], ["N", 0.5017, 0.3311, 0.0135], ["N", 0.6637, 0.6647, 0.0118], ["N", 0.8296, 0.9928, 0.0132], ["N", 0.6643, 0.1603, 0.0125], ["N", 0.8316, 0.4983, 0.0141], ["N", 0.9972, 0.8301, 0.014], ["N", 0.9976, 0.3279, 0.0143], ["Ga", 0.167, 0.6671, 0.054], ["Ga", 0.3337, 0.9993, 0.0539], ["Ga", 0.1673, 0.1665, 0.0545], ["Ga", 0.3337, 0.4996, 0.0545], ["Ga", 0.5006, 0.8337, 0.0536], ["Ga", 0.5003, 0.3334, 0.054], ["Ga", 0.6663, 0.6669, 0.0531], ["Ga", 0.8322, 0.9985, 0.0539], ["Ga", 0.6661, 0.1656, 0.0536], ["Ga", 0.8328, 0.5001, 0.0543], ["Ga", 0.9996, 0.8325, 0.0543], ["Ga", 0.9996, 0.3323, 0.0546], ["N", 0.0, 0.5, 0.0672], ["N", 0.1667, 0.8333, 0.0672], ["N", 0.0, 0.0, 0.0672], ["N", 0.1667, 0.3333, 0.0672], ["N", 0.3333, 0.6667, 0.0672], ["N", 0.3333, 0.1667, 0.0672], ["N", 0.5, 0.5, 0.0672], ["N", 0.6667, 0.8333, 0.0672], ["N", 0.5, 0.0, 0.0672], ["N", 0.6667, 0.3333, 0.0672], ["N", 0.8333, 0.6667, 0.0672], ["N", 0.8333, 0.1667, 0.0672], ["Ga", 0.0, 0.5, 0.1079], ["Ga", 0.1667, 0.8333, 0.1079], ["Ga", 0.0, 0.0, 0.1079], ["Ga", 0.1667, 0.3333, 0.1079], ["Ga", 0.3333, 0.6667, 0.1079], ["Ga", 0.3333, 0.1667, 0.1079], ["Ga", 0.5, 0.5, 0.1079], ["Ga", 0.6667, 0.8333, 0.1079], ["Ga", 0.5, 0.0, 0.1079], ["Ga", 0.6667, 0.3333, 0.1079], ["Ga", 0.8333, 0.6667, 0.1079], ["Ga", 0.8333, 0.1667, 0.1079], ["N", 0.1667, 0.6667, 0.1212], ["N", 0.3333, 1.0, 0.1212], ["N", 0.1667, 0.1667, 0.1212], ["N", 0.3333, 0.5, 0.1212], ["N", 0.5, 0.8333, 0.1212], ["N", 0.5, 0.3333, 0.1212], ["N", 0.6667, 0.6667, 0.1212], ["N", 0.8333, 1.0, 0.1212], ["N", 0.6667, 0.1667, 0.1212], ["N", 0.8333, 0.5, 0.1212], ["N", 0.0, 0.8333, 0.1212], ["N", 1.0, 0.3333, 0.1212], ["Ga", 0.1667, 0.6667, 0.1618], ["Ga", 0.3333, 1.0, 0.1618], ["Ga", 0.1667, 0.1667, 0.1618], ["Ga", 0.3333, 0.5, 0.1618], ["Ga", 0.5, 0.8333, 0.1618], ["Ga", 0.5, 0.3333, 0.1618], ["Ga", 0.6667, 0.6667, 0.1618], ["Ga", 0.8333, 1.0, 0.1618], ["Ga", 0.6667, 0.1667, 0.1618], ["Ga", 0.8333, 0.5, 0.1618], ["Ga", 0.0, 0.8333, 0.1618], ["Ga", 1.0, 0.3333, 0.1618], ["N", 0.0, 0.5, 0.1751], ["N", 0.1667, 0.8333, 0.1751], ["N", 0.0, 0.0, 0.1751], ["N", 0.1667, 0.3333, 0.1751], ["N", 0.3333, 0.6667, 0.1751], ["N", 0.3333, 0.1667, 0.1751], ["N", 0.5, 0.5, 0.1751], ["N", 0.6667, 0.8333, 0.1751], ["N", 0.5, 0.0, 0.1751], ["N", 0.6667, 0.3333, 0.1751], ["N", 0.8333, 0.6667, 0.1751], ["N", 0.8333, 0.1667, 0.1751], ["Ga", 0.0, 0.5, 0.2157], ["Ga", 0.1667, 0.8333, 0.2157], ["Ga", 0.0, 0.0, 0.2157], ["Ga", 0.1667, 0.3333, 0.2157], ["Ga", 0.3333, 0.6667, 0.2157], ["Ga", 0.3333, 0.1667, 0.2157], ["Ga", 0.5, 0.5, 0.2157], ["Ga", 0.6667, 0.8333, 0.2157], ["Ga", 0.5, 0.0, 0.2157], ["Ga", 0.6667, 0.3333, 0.2157], ["Ga", 0.8333, 0.6667, 0.2157], ["Ga", 0.8333, 0.1667, 0.2157], ["N", 0.1667, 0.6667, 0.229], ["N", 0.3333, 1.0, 0.229], ["N", 0.1667, 0.1667, 0.229], ["N", 0.3333, 0.5, 0.229], ["N", 0.5, 0.8333, 0.229], ["N", 0.5, 0.3333, 0.229], ["N", 0.6667, 0.6667, 0.229], ["N", 0.8333, 1.0, 0.229], ["N", 0.6667, 0.1667, 0.229], ["N", 0.8333, 0.5, 0.229], ["N", 0.0, 0.8333, 0.229], ["N", 1.0, 0.3333, 0.229], ["H", 0.3333, 1.0, 0.2502], ["H", 0.1667, 0.1667, 0.2502], ["H", 0.3333, 0.5, 0.2502], ["H", 0.5, 0.8333, 0.2502], ["H", 0.6667, 0.6667, 0.2502], ["H", 0.6667, 0.1667, 0.2502], ["H", 0.8333, 0.5, 0.2502], ["H", 0.0, 0.8333, 0.2502], ["H", 1.0, 0.3333, 0.2502], ["Zn", 0.0267, 0.3217, 0.6382], ["O", 0.1354, 0.0066, 0.6785], ["Zn", 0.8363, 0.9791, 0.9438], ["O", 0.2606, 0.7365, 0.9169], ["O", 0.748, 0.2849, 0.6743], ["Zn", 0.159, 0.6615, 0.9519], ["O", 0.8379, 0.1516, 0.9619], ["O", 0.3303, 0.6492, 0.9628], ["Zn", 0.2381, 0.9369, 0.7012], ["O", 0.1926, 0.515, 0.7486], ["Zn", 0.5236, 0.8489, 0.6338], ["Zn", 0.4076, 0.2313, 0.734], ["O", 0.6176, 0.4052, 0.8189], ["Zn", 0.747, 0.3536, 0.8949], ["Zn", 0.5755, 0.6978, 0.7954], ["Zn", 0.4046, 0.9644, 0.8761], ["Zn", 0.6152, 0.5584, 0.8506], ["O", 0.909, 0.912, 0.9146], ["O", 0.2935, 0.3138, 0.7171], ["O", 0.4106, 0.6799, 0.7813], ["O", 0.8665, 0.39, 0.7799], ["O", 0.7376, 0.9289, 0.8663], ["Zn", 0.8703, 0.791, 0.8002], ["Zn", 0.5413, 0.7952, 0.8582], ["O", 0.4803, 0.7917, 0.7243], ["Hf", 0.8995, 0.59, 0.8476], ["O", 0.9771, 0.1674, 0.8211], ["Zn", 0.4776, 0.3357, 0.6356], ["O", 0.7812, 0.2102, 0.9121], ["O", 0.3092, 0.0264, 0.903], ["Zn", 0.245, 0.6737, 0.8354], ["O", 0.4002, 0.9345, 0.7751], ["Zn", 0.142, 0.0108, 0.6374], ["O", 0.4895, 0.9878, 0.9586], ["O", 0.2251, 0.2118, 0.8562], ["Zn", 0.8418, 0.5051, 0.945], ["Zn", 0.0669, 0.5879, 0.6984], ["O", 0.8083, 0.8636, 0.73], ["O", 0.0316, 0.9586, 0.7824], ["O", 0.6384, 0.3402, 0.6201], ["Hf", 0.3293, 0.7485, 0.7525], ["O", 0.928, 0.5253, 0.9087], ["O", 0.3411, 0.1553, 0.9627], ["O", 0.1433, 0.5249, 0.811], ["O", 0.6483, 0.8481, 0.9588], ["O", 0.7973, 0.8476, 0.6684], ["O", 0.5177, 0.5381, 0.6227], ["O", 0.6008, 0.6163, 0.706], ["Zn", 0.6454, 0.2543, 0.8353], ["O", 0.845, 0.6724, 0.6211], ["Zn", 0.9141, 0.0055, 0.7562], ["Zn", 0.982, 0.3604, 0.7474], ["Zn", 0.7915, 0.0125, 0.8292], ["O", 0.8103, 0.3903, 0.8568], ["O", 0.5024, 0.7382, 0.667], ["Hf", 0.3091, 0.4255, 0.8473], ["O", 0.6904, 0.6289, 0.777], ["O", 0.931, 0.1801, 0.7612], ["Hf", 0.1091, 0.0937, 0.8229], ["O", 0.3691, 0.3679, 0.6637], ["Zn", 0.1743, 0.1576, 0.9466], ["Zn", 0.986, 0.3196, 0.944], ["Zn", 0.2462, 0.4565, 0.715], ["O", 0.6908, 0.8589, 0.6189], ["O", 0.4905, 0.6251, 0.8369], ["Zn", 0.4923, 0.426, 0.6964], ["Zn", 0.7292, 0.056, 0.8903], ["Hf", 0.4748, 0.7979, 0.9331], ["O", 0.5248, 0.3117, 0.7664], ["Zn", 0.8674, 0.213, 0.6908], ["O", 0.9977, 0.4898, 0.964], ["O", 0.5175, 0.0054, 0.6201], ["O", 0.9464, 0.3987, 0.7113], ["Zn", 0.732, 0.6614, 0.7361], ["Zn", 0.8546, 0.019, 0.642], ["Zn", 0.2555, 0.483, 0.7851], ["Zn", 0.5747, 0.1202, 0.6852], ["O", 0.2218, 0.7563, 0.715], ["O", 0.7859, 0.519, 0.7379], ["Hf", 0.1224, 0.5784, 0.8942], ["O", 0.2026, 0.3847, 0.6208], ["O", 0.9799, 0.479, 0.624], ["Zn", 0.4986, 0.9688, 0.8086], ["Zn", 0.9763, 0.8314, 0.9423], ["O", 0.1337, 0.4361, 0.9191], ["Hf", 0.7171, 0.4593, 0.7774], ["O", 0.4834, 0.1519, 0.8587], ["O", 0.6841, 0.1144, 0.8178], ["O", 0.41, 0.8527, 0.8429], ["O", 0.1614, 0.3213, 0.9639], ["O", 0.144, 0.7469, 0.77], ["Zn", 0.7809, 0.3166, 0.6357], ["Zn", 0.367, 0.7709, 0.6885], ["Zn", 0.8688, 0.2231, 0.7957], ["O", 0.2287, 0.5281, 0.8664], ["Zn", 0.8843, 0.8699, 0.8757], ["O", 0.3486, 0.6787, 0.6204], ["Zn", 0.4279, 0.2902, 0.801], ["O", 0.9832, 0.677, 0.6775], ["O", 0.2618, 0.0365, 0.7366], ["Zn", 0.3559, 0.9841, 0.6375], ["O", 0.5654, 0.3101, 0.9087], ["O", 0.5304, 0.919, 0.8992], ["O", 0.7928, 0.6629, 0.8665], ["O", 0.9987, 0.9215, 0.8426], ["O", 0.0111, 0.2018, 0.6699], ["O", 0.455, 0.6322, 0.915], ["Zn", 0.3194, 0.9881, 0.9409], ["Hf", 0.217, 0.9524, 0.7732], ["Zn", 0.5081, 0.3273, 0.9452], ["O", 0.7431, 0.8587, 0.8061], ["O", 0.8969, 0.6269, 0.8072], ["O", 0.0944, 0.6774, 0.8601], ["O", 0.3318, 0.1472, 0.6222], ["O", 0.4556, 0.4227, 0.8704], ["O", 0.2843, 0.0924, 0.805], ["O", 0.155, 0.8336, 0.9612], ["Hf", 0.3485, 0.5347, 0.6466], ["O", 0.2958, 0.3608, 0.8073], ["Hf", 0.3196, 0.4599, 0.9347], ["O", 0.5432, 0.279, 0.704], ["Zn", 0.9983, 0.6585, 0.6378], ["Zn", 0.1845, 0.2088, 0.6831], ["Hf", 0.6556, 0.8297, 0.7007], ["Zn", 0.7065, 0.7069, 0.6363], ["Zn", 0.6666, 0.1559, 0.9453], ["O", 0.2931, 0.2828, 0.9174], ["Zn", 0.0313, 0.5739, 0.7884], ["O", 0.002, 0.0256, 0.6196], ["Zn", 0.7565, 0.4006, 0.7065], ["O", 0.6977, 0.0294, 0.6946], ["O", 0.164, 0.8443, 0.6231], ["O", 0.8426, 0.1804, 0.6223], ["O", 0.8446, 0.6636, 0.9616], ["Hf", 0.3869, 0.2206, 0.8845], ["O", 0.4673, 0.4648, 0.9621], ["O", 0.234, 0.5404, 0.6804], ["O", 0.0103, 0.0058, 0.9638], ["O", 0.3936, 0.9631, 0.6765], ["Zn", 0.951, 0.8292, 0.6795], ["O", 0.6796, 0.3305, 0.962]]}, "structure_after_r2scan": {"lattice_angstrom": [[9.567, 5.524, 0.0], [-9.567, 5.524, 0.0], [0.0, 0.0, 48.158]], "sites_fractional": [["Ga", 0.9965, 0.4975, 0.5846], ["Ga", 0.165, 0.8352, 0.5836], ["Ga", 0.9977, 0.004, 0.5821], ["Ga", 0.1724, 0.3403, 0.5826], ["Ga", 0.333, 0.6698, 0.5821], ["Ga", 0.3312, 0.1646, 0.5829], ["Ga", 0.5032, 0.5099, 0.5831], ["Ga", 0.6703, 0.8396, 0.5808], ["Ga", 0.5037, 0.0041, 0.5819], ["Ga", 0.6609, 0.3374, 0.5823], ["Ga", 0.8356, 0.6698, 0.5831], ["Ga", 0.8334, 0.169, 0.5831], ["N", 0.1626, 0.6665, 0.5706], ["N", 0.3332, 0.9997, 0.5694], ["N", 0.1684, 0.1711, 0.5697], ["N", 0.3369, 0.5056, 0.5688], ["N", 0.5006, 0.8359, 0.5686], ["N", 0.4941, 0.337, 0.5697], ["N", 0.67, 0.671, 0.5691], ["N", 0.8345, 0.0064, 0.5682], ["N", 0.6686, 0.1728, 0.5694], ["N", 0.8332, 0.5013, 0.5697], ["N", 0.0012, 0.8376, 0.5694], ["N", 0.0022, 0.3357, 0.57], ["Ga", 0.1655, 0.6664, 0.5295], ["Ga", 0.3331, 0.9996, 0.5289], ["Ga", 0.1672, 0.1676, 0.5291], ["Ga", 0.3341, 0.5006, 0.5287], ["Ga", 0.4999, 0.8336, 0.5285], ["Ga", 0.4989, 0.3339, 0.529], ["Ga", 0.6673, 0.6668, 0.5288], ["Ga", 0.8338, 0.0013, 0.5283], ["Ga", 0.6674, 0.1676, 0.5289], ["Ga", 0.8338, 0.5003, 0.5292], ["Ga", 0.0002, 0.8338, 0.529], ["Ga", 0.0003, 0.3338, 0.5293], ["N", 0.0, 0.5, 0.5154], ["N", 0.1667, 0.8333, 0.5154], ["N", 0.0, 0.0, 0.5154], ["N", 0.1667, 0.3333, 0.5154], ["N", 0.3333, 0.6667, 0.5154], ["N", 0.3333, 0.1667, 0.5154], ["N", 0.5, 0.5, 0.5154], ["N", 0.6667, 0.8333, 0.5154], ["N", 0.5, 0.0, 0.5154], ["N", 0.6667, 0.3333, 0.5154], ["N", 0.8333, 0.6667, 0.5154], ["N", 0.8333, 0.1667, 0.5154], ["Ga", 0.0, 0.5, 0.4748], ["Ga", 0.1667, 0.8333, 0.4748], ["Ga", 0.0, 0.0, 0.4748], ["Ga", 0.1667, 0.3333, 0.4748], ["Ga", 0.3333, 0.6667, 0.4748], ["Ga", 0.3333, 0.1667, 0.4748], ["Ga", 0.5, 0.5, 0.4748], ["Ga", 0.6667, 0.8333, 0.4748], ["Ga", 0.5, 0.0, 0.4748], ["Ga", 0.6667, 0.3333, 0.4748], ["Ga", 0.8333, 0.6667, 0.4748], ["Ga", 0.8333, 0.1667, 0.4748], ["N", 0.1667, 0.6667, 0.4615], ["N", 0.3333, 1.0, 0.4615], ["N", 0.1667, 0.1667, 0.4615], ["N", 0.3333, 0.5, 0.4615], ["N", 0.5, 0.8333, 0.4615], ["N", 0.5, 0.3333, 0.4615], ["N", 0.6667, 0.6667, 0.4615], ["N", 0.8333, 1.0, 0.4615], ["N", 0.6667, 0.1667, 0.4615], ["N", 0.8333, 0.5, 0.4615], ["N", 0.0, 0.8333, 0.4615], ["N", 1.0, 0.3333, 0.4615], ["Ga", 0.1667, 0.6667, 0.4208], ["Ga", 0.3333, 1.0, 0.4208], ["Ga", 0.1667, 0.1667, 0.4208], ["Ga", 0.3333, 0.5, 0.4208], ["Ga", 0.5, 0.8333, 0.4208], ["Ga", 0.5, 0.3333, 0.4208], ["Ga", 0.6667, 0.6667, 0.4208], ["Ga", 0.8333, 1.0, 0.4208], ["Ga", 0.6667, 0.1667, 0.4208], ["Ga", 0.8333, 0.5, 0.4208], ["Ga", 0.0, 0.8333, 0.4208], ["Ga", 1.0, 0.3333, 0.4208], ["N", 0.0, 0.5, 0.4075], ["N", 0.1667, 0.8333, 0.4075], ["N", 0.0, 0.0, 0.4075], ["N", 0.1667, 0.3333, 0.4075], ["N", 0.3333, 0.6667, 0.4075], ["N", 0.3333, 0.1667, 0.4075], ["N", 0.5, 0.5, 0.4075], ["N", 0.6667, 0.8333, 0.4075], ["N", 0.5, 0.0, 0.4075], ["N", 0.6667, 0.3333, 0.4075], ["N", 0.8333, 0.6667, 0.4075], ["N", 0.8333, 0.1667, 0.4075], ["Ga", 0.0, 0.5, 0.3669], ["Ga", 0.1667, 0.8333, 0.3669], ["Ga", 0.0, 0.0, 0.3669], ["Ga", 0.1667, 0.3333, 0.3669], ["Ga", 0.3333, 0.6667, 0.3669], ["Ga", 0.3333, 0.1667, 0.3669], ["Ga", 0.5, 0.5, 0.3669], ["Ga", 0.6667, 0.8333, 0.3669], ["Ga", 0.5, 0.0, 0.3669], ["Ga", 0.6667, 0.3333, 0.3669], ["Ga", 0.8333, 0.6667, 0.3669], ["Ga", 0.8333, 0.1667, 0.3669], ["N", 0.1667, 0.6667, 0.3536], ["N", 0.3333, 1.0, 0.3536], ["N", 0.1667, 0.1667, 0.3536], ["N", 0.3333, 0.5, 0.3536], ["N", 0.5, 0.8333, 0.3536], ["N", 0.5, 0.3333, 0.3536], ["N", 0.6667, 0.6667, 0.3536], ["N", 0.8333, 1.0, 0.3536], ["N", 0.6667, 0.1667, 0.3536], ["N", 0.8333, 0.5, 0.3536], ["N", 0.0, 0.8333, 0.3536], ["N", 1.0, 0.3333, 0.3536], ["H", 0.3333, 1.0, 0.3324], ["H", 0.1667, 0.1667, 0.3324], ["H", 0.3333, 0.5, 0.3324], ["H", 0.5, 0.8333, 0.3324], ["H", 0.6667, 0.6667, 0.3324], ["H", 0.6667, 0.1667, 0.3324], ["H", 0.8333, 0.5, 0.3324], ["H", 0.0, 0.8333, 0.3324], ["H", 1.0, 0.3333, 0.3324], ["Ga", 0.997, 0.4938, 0.0018], ["Ga", 0.1626, 0.8328, 0.0001], ["Ga", 0.0015, 0.9987, 0.0016], ["Ga", 0.1661, 0.3297, 0.0014], ["Ga", 0.3332, 0.6607, 0.0014], ["Ga", 0.3357, 0.1633, 0.0007], ["Ga", 0.4969, 0.494, 0.9992], ["Ga", 0.6625, 0.8299, 0.9979], ["Ga", 0.4964, 0.9942, 0.9985], ["Ga", 0.6689, 0.3303, 0.0002], ["Ga", 0.8323, 0.6636, 0.9991], ["Ga", 0.8336, 0.1604, 0.0001], ["N", 0.1658, 0.665, 0.0129], ["N", 0.3326, 0.995, 0.0133], ["N", 0.1692, 0.1642, 0.0141], ["N", 0.333, 0.4958, 0.0142], ["N", 0.4987, 0.8307, 0.0129], ["N", 0.5024, 0.3307, 0.0133], ["N", 0.664, 0.664, 0.0116], ["N", 0.8305, 0.9932, 0.0131], ["N", 0.6649, 0.1603, 0.0124], ["N", 0.832, 0.4977, 0.0137], ["N", 0.9971, 0.8298, 0.0138], ["N", 0.9977, 0.3275, 0.014], ["Ga", 0.1668, 0.667, 0.0538], ["Ga", 0.3336, 0.9993, 0.0538], ["Ga", 0.1673, 0.1665, 0.0543], ["Ga", 0.3337, 0.4995, 0.0543], ["Ga", 0.5005, 0.8337, 0.0536], ["Ga", 0.5005, 0.3334, 0.0538], ["Ga", 0.6663, 0.6667, 0.0529], ["Ga", 0.8324, 0.9987, 0.0537], ["Ga", 0.6662, 0.1656, 0.0534], ["Ga", 0.8328, 0.5, 0.054], ["Ga", 0.9995, 0.8325, 0.054], ["Ga", 0.9996, 0.3323, 0.0543], ["N", 0.0, 0.5, 0.0672], ["N", 0.1667, 0.8333, 0.0672], ["N", 0.0, 0.0, 0.0672], ["N", 0.1667, 0.3333, 0.0672], ["N", 0.3333, 0.6667, 0.0672], ["N", 0.3333, 0.1667, 0.0672], ["N", 0.5, 0.5, 0.0672], ["N", 0.6667, 0.8333, 0.0672], ["N", 0.5, 0.0, 0.0672], ["N", 0.6667, 0.3333, 0.0672], ["N", 0.8333, 0.6667, 0.0672], ["N", 0.8333, 0.1667, 0.0672], ["Ga", 0.0, 0.5, 0.1079], ["Ga", 0.1667, 0.8333, 0.1079], ["Ga", 0.0, 0.0, 0.1079], ["Ga", 0.1667, 0.3333, 0.1079], ["Ga", 0.3333, 0.6667, 0.1079], ["Ga", 0.3333, 0.1667, 0.1079], ["Ga", 0.5, 0.5, 0.1079], ["Ga", 0.6667, 0.8333, 0.1079], ["Ga", 0.5, 0.0, 0.1079], ["Ga", 0.6667, 0.3333, 0.1079], ["Ga", 0.8333, 0.6667, 0.1079], ["Ga", 0.8333, 0.1667, 0.1079], ["N", 0.1667, 0.6667, 0.1212], ["N", 0.3333, 1.0, 0.1212], ["N", 0.1667, 0.1667, 0.1212], ["N", 0.3333, 0.5, 0.1212], ["N", 0.5, 0.8333, 0.1212], ["N", 0.5, 0.3333, 0.1212], ["N", 0.6667, 0.6667, 0.1212], ["N", 0.8333, 1.0, 0.1212], ["N", 0.6667, 0.1667, 0.1212], ["N", 0.8333, 0.5, 0.1212], ["N", 0.0, 0.8333, 0.1212], ["N", 1.0, 0.3333, 0.1212], ["Ga", 0.1667, 0.6667, 0.1618], ["Ga", 0.3333, 1.0, 0.1618], ["Ga", 0.1667, 0.1667, 0.1618], ["Ga", 0.3333, 0.5, 0.1618], ["Ga", 0.5, 0.8333, 0.1618], ["Ga", 0.5, 0.3333, 0.1618], ["Ga", 0.6667, 0.6667, 0.1618], ["Ga", 0.8333, 1.0, 0.1618], ["Ga", 0.6667, 0.1667, 0.1618], ["Ga", 0.8333, 0.5, 0.1618], ["Ga", 0.0, 0.8333, 0.1618], ["Ga", 1.0, 0.3333, 0.1618], ["N", 0.0, 0.5, 0.1751], ["N", 0.1667, 0.8333, 0.1751], ["N", 0.0, 0.0, 0.1751], ["N", 0.1667, 0.3333, 0.1751], ["N", 0.3333, 0.6667, 0.1751], ["N", 0.3333, 0.1667, 0.1751], ["N", 0.5, 0.5, 0.1751], ["N", 0.6667, 0.8333, 0.1751], ["N", 0.5, 0.0, 0.1751], ["N", 0.6667, 0.3333, 0.1751], ["N", 0.8333, 0.6667, 0.1751], ["N", 0.8333, 0.1667, 0.1751], ["Ga", 0.0, 0.5, 0.2157], ["Ga", 0.1667, 0.8333, 0.2157], ["Ga", 0.0, 0.0, 0.2157], ["Ga", 0.1667, 0.3333, 0.2157], ["Ga", 0.3333, 0.6667, 0.2157], ["Ga", 0.3333, 0.1667, 0.2157], ["Ga", 0.5, 0.5, 0.2157], ["Ga", 0.6667, 0.8333, 0.2157], ["Ga", 0.5, 0.0, 0.2157], ["Ga", 0.6667, 0.3333, 0.2157], ["Ga", 0.8333, 0.6667, 0.2157], ["Ga", 0.8333, 0.1667, 0.2157], ["N", 0.1667, 0.6667, 0.229], ["N", 0.3333, 1.0, 0.229], ["N", 0.1667, 0.1667, 0.229], ["N", 0.3333, 0.5, 0.229], ["N", 0.5, 0.8333, 0.229], ["N", 0.5, 0.3333, 0.229], ["N", 0.6667, 0.6667, 0.229], ["N", 0.8333, 1.0, 0.229], ["N", 0.6667, 0.1667, 0.229], ["N", 0.8333, 0.5, 0.229], ["N", 0.0, 0.8333, 0.229], ["N", 1.0, 0.3333, 0.229], ["H", 0.3333, 1.0, 0.2502], ["H", 0.1667, 0.1667, 0.2502], ["H", 0.3333, 0.5, 0.2502], ["H", 0.5, 0.8333, 0.2502], ["H", 0.6667, 0.6667, 0.2502], ["H", 0.6667, 0.1667, 0.2502], ["H", 0.8333, 0.5, 0.2502], ["H", 0.0, 0.8333, 0.2502], ["H", 1.0, 0.3333, 0.2502], ["Zn", 0.0225, 0.3217, 0.6388], ["O", 0.1282, 0.0032, 0.6784], ["Zn", 0.8354, 0.9784, 0.9433], ["O", 0.2627, 0.7371, 0.917], ["O", 0.7357, 0.2772, 0.6741], ["Zn", 0.1591, 0.6614, 0.9518], ["O", 0.8361, 0.1497, 0.9613], ["O", 0.3297, 0.6473, 0.9627], ["Zn", 0.2305, 0.9322, 0.7011], ["O", 0.1783, 0.5081, 0.749], ["Zn", 0.5194, 0.8466, 0.6344], ["Zn", 0.3948, 0.2246, 0.7341], ["O", 0.6024, 0.3923, 0.818], ["Zn", 0.7472, 0.3523, 0.8945], ["Zn", 0.5704, 0.6984, 0.7935], ["Zn", 0.4051, 0.9598, 0.8768], ["Zn", 0.6093, 0.5303, 0.8455], ["O", 0.9013, 0.9059, 0.9139], ["O", 0.2823, 0.3094, 0.7171], ["O", 0.4, 0.6722, 0.7807], ["O", 0.8551, 0.3886, 0.7804], ["O", 0.7242, 0.9206, 0.8645], ["Zn", 0.8631, 0.7894, 0.8024], ["Zn", 0.5352, 0.7769, 0.8553], ["O", 0.4633, 0.7843, 0.7241], ["Hf", 0.9007, 0.5949, 0.8495], ["O", 0.9691, 0.1648, 0.8221], ["Zn", 0.4738, 0.3297, 0.6362], ["O", 0.7874, 0.2106, 0.911], ["O", 0.3024, 0.0201, 0.9029], ["Zn", 0.2422, 0.6727, 0.8347], ["O", 0.3825, 0.9234, 0.7763], ["Zn", 0.1374, 0.0092, 0.6375], ["O", 0.489, 0.9869, 0.9588], ["O", 0.2175, 0.204, 0.8565], ["Zn", 0.8434, 0.504, 0.9441], ["Zn", 0.0358, 0.587, 0.7029], ["O", 0.7874, 0.8572, 0.7316], ["O", 0.0217, 0.9556, 0.7837], ["O", 0.6343, 0.3373, 0.6199], ["Hf", 0.3144, 0.7407, 0.7526], ["O", 0.9294, 0.5275, 0.9073], ["O", 0.3414, 0.1542, 0.9624], ["O", 0.133, 0.5259, 0.8107], ["O", 0.6488, 0.8461, 0.9591], ["O", 0.7875, 0.8463, 0.669], ["O", 0.5143, 0.5337, 0.6225], ["O", 0.5889, 0.6106, 0.7063], ["Zn", 0.6397, 0.2505, 0.8358], ["O", 0.8407, 0.6724, 0.6211], ["Zn", 0.8645, 0.9842, 0.7625], ["Zn", 0.9678, 0.3518, 0.7481], ["Zn", 0.7807, 0.0076, 0.8278], ["O", 0.8056, 0.3926, 0.856], ["O", 0.4945, 0.733, 0.667], ["Hf", 0.306, 0.4185, 0.8472], ["O", 0.6872, 0.6273, 0.7785], ["O", 0.9134, 0.1743, 0.7629], ["Hf", 0.0974, 0.0869, 0.8229], ["O", 0.3618, 0.3607, 0.6633], ["Zn", 0.1757, 0.1588, 0.9467], ["Zn", 0.9827, 0.3168, 0.9426], ["Zn", 0.2332, 0.4518, 0.7152], ["O", 0.6863, 0.8565, 0.6188], ["O", 0.491, 0.6129, 0.8339], ["Zn", 0.4787, 0.4209, 0.6969], ["Zn", 0.7261, 0.0517, 0.8894], ["Hf", 0.4762, 0.7979, 0.9336], ["O", 0.5145, 0.3079, 0.766], ["Zn", 0.857, 0.2082, 0.691], ["O", 0.9978, 0.4879, 0.9633], ["O", 0.5123, 0.0017, 0.62], ["O", 0.9301, 0.393, 0.7122], ["Zn", 0.7203, 0.6577, 0.7367], ["Zn", 0.8494, 0.0175, 0.6425], ["Zn", 0.2433, 0.4775, 0.7858], ["Zn", 0.5633, 0.1097, 0.6855], ["O", 0.2067, 0.7475, 0.7148], ["O", 0.7733, 0.5138, 0.7377], ["Hf", 0.1274, 0.5807, 0.8938], ["O", 0.1966, 0.3825, 0.6206], ["O", 0.9743, 0.477, 0.6239], ["Zn", 0.4891, 0.9683, 0.8089], ["Zn", 0.9734, 0.8302, 0.9418], ["O", 0.1337, 0.434, 0.9181], ["Hf", 0.7064, 0.4537, 0.7773], ["O", 0.474, 0.1427, 0.858], ["O", 0.6758, 0.112, 0.8178], ["O", 0.4103, 0.8465, 0.8435], ["O", 0.1602, 0.3206, 0.9634], ["O", 0.1255, 0.7412, 0.7683], ["Zn", 0.775, 0.312, 0.6359], ["Zn", 0.3474, 0.7533, 0.6881], ["Zn", 0.8659, 0.23, 0.7975], ["O", 0.2323, 0.5296, 0.8656], ["Zn", 0.8641, 0.8563, 0.8754], ["O", 0.3466, 0.6749, 0.62], ["Zn", 0.4129, 0.2796, 0.8003], ["O", 0.9682, 0.6745, 0.6778], ["O", 0.2517, 0.0292, 0.7366], ["Zn", 0.3492, 0.9774, 0.6375], ["O", 0.563, 0.301, 0.9081], ["O", 0.5337, 0.9309, 0.9021], ["O", 0.7765, 0.6541, 0.8654], ["O", 0.9752, 0.9081, 0.8411], ["O", 0.0007, 0.1969, 0.67], ["O", 0.4543, 0.6326, 0.9146], ["Zn", 0.3196, 0.9868, 0.9407], ["Hf", 0.2008, 0.946, 0.7731], ["Zn", 0.5087, 0.326, 0.9444], ["O", 0.7423, 0.8771, 0.7984], ["O", 0.8874, 0.6227, 0.8093], ["O", 0.0992, 0.6824, 0.8606], ["O", 0.327, 0.1423, 0.6219], ["O", 0.4537, 0.4147, 0.8695], ["O", 0.2721, 0.0848, 0.8054], ["O", 0.1537, 0.8323, 0.9609], ["Hf", 0.3448, 0.5299, 0.6464], ["O", 0.2799, 0.3502, 0.8074], ["Hf", 0.3197, 0.4599, 0.9344], ["O", 0.5279, 0.2695, 0.7036], ["Zn", 0.9914, 0.6553, 0.6385], ["Zn", 0.174, 0.2034, 0.6837], ["Hf", 0.6417, 0.8243, 0.7015], ["Zn", 0.7013, 0.7048, 0.637], ["Zn", 0.6651, 0.1534, 0.9438], ["O", 0.2939, 0.2826, 0.9172], ["Zn", 0.0191, 0.574, 0.7888], ["O", 0.996, 0.0222, 0.6196], ["Zn", 0.7363, 0.3866, 0.7071], ["O", 0.6858, 0.0246, 0.6952], ["O", 0.1582, 0.841, 0.6228], ["O", 0.8398, 0.1794, 0.622], ["O", 0.845, 0.6616, 0.9611], ["Hf", 0.3806, 0.2132, 0.8841], ["O", 0.4671, 0.4629, 0.9617], ["O", 0.2302, 0.5311, 0.6798], ["O", 0.01, 0.0048, 0.9631], ["O", 0.3824, 0.9521, 0.6763], ["Zn", 0.9419, 0.8302, 0.6802], ["O", 0.6803, 0.329, 0.9613]]}, "definitions": "The barrier for holes is the channel's valence edge less the insulator's, and that for electrons is the insulator's conduction edge less the channel's. By our own rule, the glass's valence edge passes over one filled level for every 20 anions, which in oxides usually puts it 0.2 to 0.7 eV under the highest, and with nitrogen can put it further. Its conduction edge passes over up to as many empty levels that are spread over fewer than ten atoms.", "run_times": ["r²SCAN and HSE06 on the channel's crystal (4 atoms): 11 s on 16 vCPUs (Intel Xeon).", "melt, quench and vibrations of the glass with PET-MAD, 6 runs (132 atoms): 2,299 to 7,343 s each on 4 vCPUs (AMD EPYC).", "r²SCAN relaxation of the glass in the DFT code, 6 runs (132 atoms): 140 to 523 s each on 16 vCPUs (AMD EPYC, Intel Xeon).", "levels of the glass in the DFT code, once with HSE06 and twice with dielectric-dependent PBE0, 6 runs (132 atoms): 691 to 1,113 s each on 16 vCPUs (AMD EPYC, Intel Xeon).", "melt and quench of the insulator on the channel with PET-MAD, 10 runs (309 atoms): 831 to 2,383 s each on 16 vCPUs (AMD EPYC, Intel Xeon).", "r²SCAN relaxation of the stack in the DFT code, 10 runs (399 atoms): 593 to 1,968 s each on 16 vCPUs (AMD EPYC, Intel Xeon)."]}